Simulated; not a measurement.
{"formula": "MnFeZn2", "space_group": "Cmmm", "property": "plasma frequency and Fermi velocity", "method": {"name": "r²SCAN", "program": "The DFT code and BoltzTraP2 26.3.1", "known_error": "In our tests on 28 metals, its plasma frequencies missed the measured ones by 13% in the median and were mostly too high, most of all in the magnets Fe and FeSn, at 1.7 and 2.6 times the measured."}, "notes": ["BoltzTraP2 interpolated the bands from 602 irreducible k-points. The sums over the Fermi surface are at 300 K, without spin–orbit coupling. The plasma frequency is Drude's, unscreened. All electrons are taken to have one mean free path λ, which isn't calculated. Correlations that make electrons heavier are left out.", "These are the figures of the magnetic order that is given, and can change much with that order.", "The remaining notes are on the crystal's structure and ground state.", "r²SCAN puts the magnetic metals Cr, Fe and Co too low in energy beside many of their compounds, so one that has been made can seem unstable, most of all where that element is among its competing phases.", "r²SCAN can give a metal moments that are too large, or that the real one lacks, and can choose the wrong order."], "values": {"plasma_frequency_eV": 5.76, "rms_fermi_velocity_1e5_m_per_s": 5.54, "resistivity_times_mean_free_path_1e-16_ohm_m2": 10.8, "lowest_plasma_frequency_eV": 5.27, "highest_plasma_frequency_eV": 6.47, "resistivity_times_mean_free_path_along_best_axis_1e-16_ohm_m2": 10.1, "resistivity_times_mean_free_path_along_worst_axis_1e-16_ohm_m2": 12.5, "spin_polarisation_of_current_percent": 58}, "structure": {"cell": {"a": 5.242, "b": 7.551, "c": 2.643}, "sites": [["Mn", "2a", 0, 0, 0], ["Fe", "2b", 0.5, 0, 0], ["Zn", "4f", 0.25, 0.25, 0.5]], "relaxed_in": "r²SCAN", "starting_structure": "a calculated one from the Alexandria database"}, "ground_state": {"method": "r²SCAN", "program": "dft", "energy_above_hull_meV_per_atom": 37, "magnetic_order": "ferromagnetic"}, "notes_on_the_results": {"notes": ["The plasma frequency is 6.47 eV along b, 5.46 along c and 5.27 along a, with a root mean square of 5.76.", "The resistivity times λ is 10.1 × 10⁻¹⁶ Ω m² along c, 10.2 along b and 12.5 along a, with a harmonic mean of 10.8.", "The mean plasma frequency is 5.12 eV for the majority spin and 2.63 eV for the minority spin, which add in squares. In these sums the two spins have 0.12 and 0.42 states per eV and atom, with root-mean-square velocities of 10.5 and 2.87 × 10⁵ m/s. With one relaxation time, the current's spin polarisation is 58%, in favour of the majority spin."]}, "run_times": {"this_property": ["r²SCAN single point with band energies, 3 runs (4 atoms, 3,888 k-points, spin-polarised): from 13 s (bands at 602 k-points) to 19 s (bands at 320 k-points) on 16 vCPUs, summing to 51 s.", "BoltzTraP2, band interpolation and Boltzmann transport, 2 runs (4 atoms, 8 bands): 19 s (230 irreducible k-points) and 19 s (602 irreducible k-points) on 4 vCPUs (Intel Xeon).", "Together these used 16 vCPU-minutes."]}}